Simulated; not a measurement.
{"title": "Electromigration: the electrons' wind on Zr as it jumps into a vacancy of ZrAl", "method": "Plane-wave PAW DFT, at 570 eV with a Fermi–Dirac smearing of 0.1 eV and no spin–orbit coupling, in a cell of 96 sites at the cold lattice. r²SCAN relaxed this named jump's ends, from shaken starts, and its path, by a nudged elastic band of five images that also tried three routes to the side, and searched its start and top for lower electronic states. Other routes through the crystal weren't searched here. On a spline through that band, and with no further relaxation, 17 images (half of them by symmetry) gave self-consistent Hamiltonians on 4×4×4 k-points, which the program projected on s, p and d orbitals on 2×2×2. The highest energy is that of a parabola through the top three. The wind is from our own script, and not from that program. It sets each Hamiltonian into the infinite crystal, solves for the scattered waves at the Fermi level (broadened by 0.06 eV) to all orders, fills them as a current would with one relaxation time for all, and sums their work on the atom and its yielding neighbours. Between images it interpolates the Hamiltonians by a cubic, and takes more points of that wherever the force peaks. PBEsol, RPBE and LAK take the same path, scaled to each one's own volume of the crystal, and start from the same spin state. This is a jump in the bulk, whereas atoms in a thin line mostly move along its boundaries and faces. LAK's energies aren't given.", "our tests": "From cells of 64 sites to ones of 108 or 125, r²SCAN's K changed by 1 to 11% for the own atoms of Al, Cu and Mo, by 9 µΩ·cm (over half of a value near zero) for Rh's, and by 40% for Ni in NiAl. From about 100 sites to twice as many, it changed by 7% for that jump and by 4% for one of Al in CuAl2. Twice as many images changed it by 2% or less for Mn in Cu and Nb in Al3Nb, by 3 and 12 µΩ·cm (17% and nearly all, of values near zero) for Ir in IrAl and Rh in RhSi, and by 6 to 48% for Co in Cu, Rh, Ir, W and Co2Si, whose electronic state seems to switch on the way. A band of 11 images changed it by at most 5% in five crooked jumps, and twice the broadening raised Mo's by 11%. On unrelaxed jumps in PBEsol, a rough second route through the program's own linear response gave the force at the top within about 15% in Cu and Al and 35% in Mo. The single relaxation time is untested, and matters most where electrons and holes nearly cancel.", "lab check": "This method missed its lab check. Against 14 firmly measured effective charges times resistivities, nearly all in noble or simple metals, the main method had the wrong sign in 1 (sodium, whose cold cell distorted), and erred by a factor of 1.7 on average, with a wrong sign counted as tenfold. Against 14 less certain ones it had the wrong sign in 4, and the factor was 3.3. In transition metals its sign was wrong in 3 of 4. Most measurements include the direct force, and laboratories differ severalfold. We found none for Ru, Mo, Rh, Ir, W or a compound.", "host": {"formula": "ZrAl", "structure": "CrB type", "space group": "Cmcm (63)", "a, b and c in r²SCAN, Å": [3.37, 10.904, 4.275]}, "jump": {"sites": "from the Zr site to another", "length, Å": 4.08, "in units of a, b and c": [0.0, 0.32, 0.5], "its path, in r²SCAN": "With its copies this jump leads only along chains. By itself it then carries matter only that way, so K along the jump needn't be that of the drift."}, "result": {"about": "K is the current's work over the whole jump, divided by the jump's length, the charge e and the current density. It's negative where the atom is pushed along the electrons' flow, towards the anode, and K over the metal's resistivity is the wind's part of this jump's effective charge Z*. The field's direct force isn't in it. An element's measured Z* combines all the jumps that carry it through the crystal, and a solute's also has the flow of vacancies around it.", "the wind's coefficient K, in µΩ·cm, for a current along the jump": {"r²SCAN": -211, "PBEsol": -171, "RPBE": -199, "LAK": -230}, "K with the Fermi level 0.05 eV lower and higher, in r²SCAN": [-176, -249], "direction": "As calculated, with the current along the jump, the wind pushes it along the electrons' flow in each method, and their range is 29% of their mean. K's real sign may be the opposite, since this method often had the wrong sign against the few, uncertain measurements in transition metals.", "K for other currents, over the jump's length in their direction, in r²SCAN": {"along b": -195, "along c": -255}, "the size of its mean force at 10 MA/cm², in r²SCAN, eV/µm": 0.21, "the highest energy over the start, with no current, eV": {"r²SCAN": 3.66, "PBEsol": 3.53, "RPBE": 3.42}, "rates": {"about": "The common logarithm of (kT/h) exp(−E/kT), per second, for this jump once the vacancy is there, with the highest energy as E. The prefactor is assumed, so it may be a power of ten or two off. In our tests, larger cells changed such barriers by up to 7%, or by up to about 2.5 powers of ten at 105 °C.", "105 °C": {"r²SCAN": -35.9, "PBEsol": -34.1, "RPBE": -32.7}, "400 °C": {"r²SCAN": -14.3, "PBEsol": -13.3, "RPBE": -12.5}}}, "along the path, in r²SCAN": {"the atom's progress along the jump at each image, Å": [-0.1, 0.0, 0.13, 0.34, 0.62, 0.96, 1.32, 1.68, 2.04, 2.4, 2.77, 3.12, 3.46, 3.74, 3.95, 4.08, 4.18], "energy at each image, eV": [0.0, 0.13, 0.46, 0.93, 1.61, 2.42, 3.07, 3.5, 3.66, 3.5, 3.07, 2.42, 1.61, 0.93, 0.46, 0.13, 0.0], "K in each stretch between images, µΩ·cm": [763, 982, 771, 64, -510, -731, -615, -437, -437, -614, -732, -510, 64, 778, 982, 756], "its nearest atoms in r²SCAN, Å": {"at the start": ["2 Al at 2.87", "1 Al at 2.89", "1 Al at 2.90", "1 Al at 2.91", "2 Al at 3.02", "2 Zr at 3.28", "2 Zr at 3.34", "2 Zr at 3.35"], "at the top": ["4 Al at 2.64"]}, "the whole defect's resistivity, µΩ·cm per at.%": {"by our script, with Ziman's formula, along the jump": {"at the start": 62.3, "at the middle image": 109.0}, "at the start, as a mean over directions": {"by that formula": 46.7, "by the program's own solver, in r²SCAN": 43.5}}}, "series": ["The electrons' wind on the host atoms in conductors for wiring"], "structures, in r²SCAN": {"crystal": {"primitive vectors, Å": [[3.3703, 0.0, 0.0], [0.0, 0.0, 4.2747], [1.6852, -5.4522, 0.0]], "atoms, Å": ["Zr 3.3703 -1.7376 3.206", "Zr 1.6852 -3.7146 1.0687", "Al 3.3703 -4.6778 3.206", "Al 1.6852 -0.7744 1.0687"], "supercell, in primitive vectors": [[3, -2, 0], [3, 2, 0], [-1, -2, 2]]}, "the jump's two sites, Å": [[3.3703, -1.7376, 3.206], [3.3703, 1.7376, 5.3433]], "the atom and its nearest at the start, from its first site": ["Zr 0.001 -0.085 -0.053", "Al -1.679 0.977 -2.123", "Al 1.68 0.976 -2.124", "Al 0.001 -2.975 0.001", "Al 1.593 0.959 2.14", "Al -1.594 0.96 2.14", "Al -1.477 2.545 0.073", "Al 1.482 2.542 0.072", "Zr -1.68 -1.985 -2.137", "Zr 1.682 -1.986 -2.138", "Zr -1.661 -1.981 2.14", "Zr 1.663 -1.982 2.14", "Zr 3.346 0.058 0.03", "Zr -3.346 0.058 0.029", "Zr 0.001 3.475 -2.209", "Zr 0 0.014 -4.27", "Zr -0.001 -0.085 4.332", "Al -3.372 -2.916 0.007", "Al 3.373 -2.916 0.007", "Al 0 -4.497 -2.138", "Al 0 -4.517 2.14"], "the atom and its nearest at the top, from its first site": ["Zr 0 1.738 1.069", "Al -2.198 2.615 -0.104", "Al 2.198 0.86 2.241", "Al -2.199 0.861 2.241", "Al 2.199 2.614 -0.104", "Al 1.461 2.535 4.12", "Al -1.461 0.941 -1.983", "Al 1.462 0.94 -1.983", "Al -1.462 2.535 4.12", "Zr 0 -0.045 4.169", "Zr 0 3.521 -2.031", "Zr 3.441 -0.033 -0.053", "Zr 3.441 3.507 2.191", "Zr -3.441 3.508 2.19", "Zr -3.441 -0.032 -0.054", "Zr -1.667 -1.961 2.151", "Zr 1.667 5.437 -0.014", "Zr -1.668 5.437 -0.014", "Zr 1.668 -1.962 2.151", "Al 0 6.427 2.144", "Al 0 -2.952 -0.007"]}, "run_times": ["r²SCAN relaxation of the perfect crystal (4 atoms): 30 s on 8 vCPUs (AMD EPYC).", "r²SCAN relaxations and nudged elastic band in the DFT code (95 atoms): 3,074 s on 16 vCPUs (AMD EPYC).", "r²SCAN single points along a jump, with their models in local orbitals, in the DFT code (95 atoms): 1,232 s on 32 vCPUs (AMD EPYC).", "PBEsol stresses of the perfect crystal, for its volume, in the DFT code (4 atoms): 72 s on 8 vCPUs (AMD EPYC).", "PBEsol single points along a jump, with their models in local orbitals, in the DFT code (95 atoms): 1,854 s on 32 vCPUs (AMD EPYC 9755).", "RPBE stresses of the perfect crystal, for its volume, in the DFT code (4 atoms): 73 s on 8 vCPUs (AMD EPYC).", "RPBE single points along a jump, with their models in local orbitals, in the DFT code (95 atoms): 1,208 s on 32 vCPUs (AMD EPYC).", "LAK stresses of the perfect crystal, for its volume, in the DFT code (4 atoms): 68 s on 8 vCPUs (AMD EPYC).", "LAK single points along a jump, with their models in local orbitals, in the DFT code (95 atoms): 1,862 s on 32 vCPUs (AMD EPYC).", "r²SCAN residual resistivity in the DFT code (95 atoms): 412 s on 16 vCPUs (Intel Xeon)."]}